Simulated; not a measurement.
{"formula": "BiMgTiO5", "space_group": "P2_1/c", "property": "relaxed structure and formation energy", "method": {"name": "r²SCAN", "program": "dft", "known_error": "On oxides and halides in our tests, it missed measured formation enthalpies by 0.07 eV per atom and volumes by 1% on average. Its competing phases and elements may have used any of our builds. Put on one zero, their energies agreed within 0.13 meV per atom in nine of ten, but about one magnetic run in fifty ended in another state."}, "notes": ["A learned potential took the relaxation's first steps, and DFT finished it. No distortion of lower symmetry was looked for, except any that an order of spins or orbitals brings, so the crystal may be unstable against one.", "The values with spin–orbit coupling rest on a further run, with no atom moved. All the others leave it out. In our tests on four compounds of Pb, formation energies lay 0.12 eV per atom below measured enthalpies on average without the coupling, and 0.03 below with it.", "The hull is built from a list of measured and predicted phases of these elements, in the same method. Most of those were relaxed by a learned potential and then loosely by DFT, which in a few left the potential's cell as it was.", "In our tests the cohesive energies of 22 transition metals missed by 0.4 eV per atom on average, and a compound carries its elements' errors in proportion.", "Without spin–orbit coupling, which lowers free atoms of Tl, Pb, Bi and Po, the cohesive energy is too high.", "The states at the Fermi level are averaged over about 0.1 eV.", "A label such as O1 counts that element's sites, in the structure's order.", "The relaxed crystal is itself among the listed phases, one from the Materials Project."], "values": {"formation_energy_eV_per_atom": -2.309, "energy_above_hull_meV_per_atom": 129, "cohesive_energy_eV_per_atom": 5.17, "band_gap_eV": 0.0, "states_at_fermi_level_per_eV_per_atom": 0.17, "unenhanced_sommerfeld_coefficient_mJ_per_K2_per_mol_of_atoms": 0.39, "density_g_per_cm3": 5.42, "volume_Å3_per_atom": 13.84, "magnetic_order": "none", "formation_energy_with_spin_orbit_eV_per_atom": -2.249, "band_gap_with_spin_orbit_eV": 0.0, "states_at_fermi_level_with_spin_orbit_per_eV_per_atom": 0.17, "dimensions_of_bonding": 3, "is_polar": false, "nearest_neighbours_Å": {"Ti–O": 1.83, "Mg–O": 1.99, "Bi–O": 2.17}, "neighbours": {"Bi": "6 O at 2.17 to 2.30 Å", "Mg": "6 O at 1.99 to 2.26 Å [MgO₆ octahedron, uneven bonds, angles 74 to 103°]", "Ti": "5 O (4 at 1.83 to 1.88 and 1 at 2.30 Å) [distorted TiO₅ trigonal bipyramid]", "O1": "2 Ti at 1.88 and 2.30 Å, 1 Mg at 2.26 Å and 1 Bi at 2.27 Å", "O2, O4 and O5": "1 Ti at 1.83 to 1.87 Å, 1 Mg at 1.99 to 2.08 Å and 1 Bi at 2.22 to 2.30 Å", "O3": "2 Mg at 2.11 and 2.17 Å and 2 Bi at 2.17 and 2.20 Å"}, "shortest_distances_of_other_pairs_Å": {"Bi–Ti": 3.15, "Ti–Ti": 3.24, "Mg–Ti": 3.26, "Mg–Mg": 3.29, "Bi–Mg": 3.32, "Bi–Bi": 3.4}, "lowest_mixture_of_other_formulas": [{"formula": "MgTiO3", "space_group": "R-3", "share_of_atoms": 0.625, "formation_energy_eV_per_atom": -3.241, "structure_is_from": "the Materials Project"}, {"formula": "BiO2", "space_group": "C2/c", "share_of_atoms": 0.375, "formation_energy_eV_per_atom": -1.1, "structure_is_from": "the Materials Project"}], "energy_above_that_mixture_meV_per_atom": 129}, "structure": {"cell": {"a": 5.288, "b": 10.738, "c": 8.336, "beta": 110.7}, "sites": [["Bi", "4e", 0.0457, 0.1053, 0.1598], ["Mg", "4e", 0.4621, 0.0902, 0.8339], ["Ti", "4e", 0.144, 0.6202, 0.952], ["O", "4e", 0.1555, 0.541, 0.1557], ["O", "4e", 0.182, 0.1986, 0.6724], ["O", "4e", 0.2459, 0.0347, 0.9918], ["O", "4e", 0.3015, 0.7272, 0.5143], ["O", "4e", 0.3129, 0.5468, 0.8188]], "relaxed_in": "r²SCAN", "before_relaxation": {"source": "a calculated one from the Materials Project", "space_group": "P2_1/c", "cell": {"a": 5.372, "b": 10.852, "c": 8.438, "beta": 110.52}, "sites": [["Bi", "4e", 0.0411, 0.1045, 0.1588], ["Mg", "4e", 0.4613, 0.0903, 0.8321], ["Ti", "4e", 0.1465, 0.6213, 0.9524], ["O", "4e", 0.1559, 0.542, 0.1552], ["O", "4e", 0.1761, 0.1981, 0.6741], ["O", "4e", 0.2504, 0.0347, 0.9937], ["O", "4e", 0.3052, 0.728, 0.5156], ["O", "4e", 0.3122, 0.5464, 0.8189]]}}, "notes_on_the_results": {"notes": ["Through its 6 O, Bi shares edges with 1 Bi, 3 Mg and 2 Ti, and corners with 2 Mg and 1 Ti. Through its 6 O, Mg shares edges with 3 Bi, 1 Mg and 1 Ti, and corners with 2 Bi and 3 Ti. Through its 5 O, Ti shares edges with 2 Bi, 1 Mg and 1 Ti, and corners with 1 Bi and 3 Mg.", "The formation energy is relative to rhombohedral Bi, hcp Mg, ω-Ti (lower in r²SCAN than its usual form) and O₂ molecules.", "Learned potentials relaxed some other structures of this formula and put them higher, and DFT didn't calculate them, so one may still be lower. The nearest is in space group Pbca, and is estimated to lie about 25 meV per atom higher.", "No lower state came from starting with parallel or opposed spins.", "Its Fermi level lies about 0.6 eV above a gap of about 0.8 eV, with 4 electrons between them for every 32 atoms, and about 0.6 eV below a gap of about 2.8 eV, with 4 holes between them for every 32 atoms."]}, "run_times": {"relaxation_and_ground_state": ["The learned potential PET-MAD, first guess at the structure, which DFT may not use (32 atoms): 22 s on 4 vCPUs (AMD EPYC).", "r²SCAN single point, 10 runs: from 10 s (32 atoms, 72 k-points, light settings) to 38 s (32 atoms, 72 k-points, spin-polarised, light settings) on 16 vCPUs (AMD EPYC), summing to 4.3 min.", "r²SCAN relaxation (32 atoms, 108 k-points, 8 steps): 47 s on 16 vCPUs (AMD EPYC).", "r²SCAN single point with band energies (32 atoms, 108 k-points, bands at 174 k-points): 52 s on 16 vCPUs (AMD EPYC).", "r²SCAN single point with density of states (32 atoms, 48 k-points, 384-point k-mesh for the density of states): 36 s on 16 vCPUs (AMD EPYC).", "r²SCAN+SOC single point with density of states (32 atoms, 48 k-points, 384-point k-mesh for the density of states): 19 min on 16 vCPUs (AMD EPYC).", "Together these used 6.9 vCPU-hours."]}}